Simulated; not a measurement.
{"formula": "Zr2TiV", "space_group": "Fm-3m", "property": "magnetic ground state among collinear orders", "method": {"name": "r²SCAN", "program": "dft", "known_error": "On metals of V to Ni other than oxides and halides in our tests, it told rightly whether a magnet has a net moment or is an antiferromagnet in 82 of 96, made strong magnets' net moments 14% too large on average, and gave moments to 13 of 22 that have no magnetic order. Its competing phases and elements may have used any of our builds. Put on one zero, their energies agreed within 0.13 meV per atom in nine of ten, but about one magnetic run in fifty ended in another state."}, "notes": ["The moments are spins alone, and a site's is that within a sphere whose radius is about 0.4 of its atom's shortest bond.", "Moments that are too large can reverse the polarisation's sign, as they do in iron.", "In our tests r²SCAN made most magnetic metals' net moments too large, a few by over half. A weak moment can be several times too large, and even a large one may not be real."], "caution": "Some of these results are doubtful; see the notes after them.", "values": {"magnetic_order": "ferrimagnetic", "kind_of_order_is_decided_in_this_method": true, "net_moment_μB_per_formula_unit": 0.33, "magnetisation_T": 0.048, "site_moments_μB": {"Zr": -0.23, "Ti": -1.55, "V": 2.54}, "spin_polarisation_at_fermi_level_percent": -39, "list_of_orders": [{"order": "the ground state's order (spins opposed in all of the Ti–V pairs at 3.42 Å and none of the Ti–Ti pairs at 4.83 Å)", "energy_meV_per_magnetic_atom": -275}, {"order": "spins opposed in 3/4 of the Ti–V pairs at 3.42 Å and none of the Ti–Ti pairs at 4.83 Å", "energy_meV_per_magnetic_atom": -163}, {"order": "spins opposed in 2/3 of the Ti–V pairs at 3.42 Å and 2/3 of the Ti–Ti pairs at 4.83 Å", "energy_meV_per_magnetic_atom": -106}, {"order": "parallel spins (1.2 μB on Ti)", "energy_meV_per_magnetic_atom": 0}]}, "structure": {"cell": {"a": 6.855}, "sites": [["Zr", "8c", 0.25, 0.25, 0.25], ["Ti", "4a", 0, 0, 0], ["V", "4b", 0.5, 0.5, 0.5]], "relaxed_in": "r²SCAN", "starting_structure": "a calculated one from the Alexandria database"}, "ground_state": {"method": "r²SCAN", "program": "dft", "energy_above_hull_meV_per_atom": 0}, "notes_on_the_results": {"notes": ["By their coarse meshes of k-points, the list's energies can be several meV off.", "The polarisation is averaged over about 0.1 eV, and is negative since it favours the minority spin.", "Spins are opposed in all of the Ti–V pairs at 3.43 Å and in none of the Ti–Ti pairs at 4.85 Å.", "This is the lowest state found from ten collinear starts. The list's distances and energies, per Ti or V atom, are from rougher runs with fewer k-points, on the structure relaxed from parallel spins. With the two compared states relaxed and with the full k-points, this state lies 283 meV per Ti or V atom below parallel spins. The list leaves out further states, from −80 up."]}}